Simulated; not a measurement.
{"film": "amorphous InGaZnO₄ of low density (4.75 g/cm³)", "defect": "one N in place of an O", "series": "N atoms in place of O in amorphous InGaZnO₄ of low density (4.75 g/cm³), from site to site", "method": "Plane-wave PAW DFT in our DFT code, at the one k-point (¼, ¼, ¼) and at the film's own fixed lattice. r²SCAN found the structures, with the middle of a smooth cutoff at 330 eV in the searches and then at 540 eV. HSE06, DD-PBE0 and HISS are single points at those structures, at 510 eV. DD-PBE0 has 1/ε∞ = 0.337 of exact exchange, by the film's calculated ε∞, and HISS is a double range-separated hybrid. An even number of electrons was relaxed without spin, and then tested for a lower magnetic state in r²SCAN, but not in the hybrids. \"HSE06, relaxed\" is no single point, but has each structure converged again in HSE06. At each charge DFT relaxed starting structures about the site. Where a first round of those gave a form of the wanted sort, with an even number of electrons, a learned potential proposed more. The lowest form of that sort was taken, which needn't be the lowest in the cell. Where hops were searched, it then settled, step by step, into any lower minimum that it reaches with its charge kept, either over less than 0.2 eV or, if that minimum is no hop away, by a way no higher than its lowest hop. The film wasn't annealed about it. At −1 it's the ion N³⁻ at the chosen O's site, or within 2.5 Å of it. At 0 that N has one hole, and at +1 it's bonded to a neighbouring O, wherever the two then lie. A lone N with two holes, or one that is bonded to several O, wasn't searched. A single hole counts as trapped if two atoms have at least 0.45 of its spin in r²SCAN, by Hirshfeld's moments. r²SCAN tends to spread a hole, and to distort the film too little about it. It may find none where a hybrid would, and the hybrids' single points may bind one too weakly. That, or a missed form, would make the correlation energy U too low. A formation energy has the Fermi level at the same method's conduction edge, counts N from ½N₂ and O from ½O₂ at rest, and has Kumagai and Oba's correction for a charge's images. A level (q/q′) is the Fermi level at which those charges' lowest forms tie. Unless they say otherwise, levels are counted from the same method's conduction edge in the perfect cell, with its atoms at rest, so a positive one is in the band. The valence edge is that cell's highest filled level, and a level under it means that the holes would rather be in the band. Two charges' forms may lie at different places, and what is calculated from both then includes the energy of that move. The edges are from a 2×2×2 mesh through Γ. Electrons that spread over more than a quarter of the atoms are the band's, and give no value. Atoms' charges and spins, lengths and harmonic wavenumbers are r²SCAN's, the last with all but the defect's own atoms held. A free energy adds the ideal gases, those atoms' modes and an O₂'s spin states, less the chosen O's three modes for each O of the film that those atoms include or replace, and no other change in the film's vibrations or edges. To see whether the glass itself had relaxed, each of r²SCAN's forms was undone and relaxed, which can miss a gain. A form one hop away wasn't, and may include one. It's the end of a hop that was recorded, and others may end lower. In, Ga and Zn count as bonded to O, F or N within 2.65, 2.35 and 2.5 Å, and to Cl within 0.35 more. Two anions are bonded within 2.1 Å, or 2.3 with Cl. A metal's count of O leaves out an added O₂. Its bond to O is broken or made if it passes that length by 0.15 Å on both sides. Coordinates are in Å from the middle of the defect's anions, or from the O that has most of a lone hole, as are a form's distances to the chosen site and to other forms. The film's change leaves out any atom that is added or taken out, with its bonds.", "film's_making": "The film is modelled by 8 cubic, periodic and stoichiometric cells of 168 atoms, with no surface and no hydrogen of their own. A learned potential cooled each from a melt, at 10 K/ps from 1,900 to 700 K, in a swollen box that it then released, which left it less dense, with wider voids. r²SCAN relaxed the cells to zero pressure, though a cube keeps a shear stress of about 1 GPa, and aged them: it put a vacancy (neutral, and +2) or a proton at each O, or a hydride beside each metal atom, relaxed, undid that and relaxed again, and kept any form that was over 0.04 eV lower with no O–O or metal–metal bond. A wider search can still find lower ones. A sputtered or ALD film isn't made so, and its structure may differ.", "known_errors": "At 30 sites of ten such defects in three compositions, r²SCAN's search was repeated with up to twice the starts and other random shakes. Of their 55 forms, 51 kept their energy within 0.05 eV. The other four differed by 0.3 to 0.5 eV (20 to 35% of r²SCAN's mean gap), two each way, so a search can miss a lower form. In cells four times as large, relaxed again in r²SCAN at the lower cutoff and with no new search, 55 formation energies moved by 0.13 eV, and 39 levels by 0.12 (root mean squares; both about 9% of that gap). Those of charged added O, of two holes and of two trapped electrons moved by up to 0.5. At the same structures, 16 r²SCAN levels differed in VASP by 0.04 eV, and 47 formation energies by 0.08 (root mean squares; 3 and 6% of that gap). From each method's conduction edge, 27 two-electron levels of added O, and of N, F or Cl in an O's place, lay on average 0.60 eV higher in r²SCAN than in the RPA with G₀W₀'s edge, and 0.42 higher in HSE06 (20 and 14% of G₀W₀'s gap). DD-PBE0's and HISS's differed from the RPA's by 2 and 4% of it (root mean squares).", "lab_check": "No energy or level of this defect in an amorphous film was compared with a measurement, so those and their trends with composition are unchecked. In crystals, the enthalpies of making Zn₃N₂, GaN and InN from their metals' oxides and N₂, with O₂ given off, were compared with measured ones, at 298 K and with r²SCAN's harmonic modes. HSE06's were 8% too low (0.39 eV for each N; a root mean square), which misses our bar of 0.2 eV, DD-PBE0's 8%, r²SCAN's 6% and HISS's 3%. HSE06's changes between metals were off by 22% of the measured changes, within our bar of 50%. In crystalline ZnO, the (0/−1) level's depth under the conduction edge was compared with a measured optical threshold. HSE06's was 45% too shallow (0.95 eV), which misses our bar of 0.3 eV, r²SCAN's 72%, DD-PBE0's 30% and HISS's 27%, though a threshold can overstate a level's depth. There HSE06 puts most of the neutral form's hole on N, as is observed. The level's change between oxides is unchecked. HSE06's gap of amorphous InGaZnO₄ is 21% under measured ones, and DD-PBE0's and HISS's are 8 to 9% over.", "cell": {"atoms": "In24 Ga24 Zn24 O96", "side_Å": 13.74, "film's_density_g/cm³": 4.75}, "site": "cell 7, site 148 (InGaZn), an O that was chosen at random, apart from its cell's others", "that_O_in_the_perfect_film": {"its_metals_(and_how_many_O_each_has)": "Ga at 1.83 Å (4 O), Zn at 2.00 Å (4 O), In at 2.06 Å (5 O)", "Bader_charge_e": -1.28, "electron's_potential_energy_over_the_mean_at_O_eV": -0.08, "atoms_within_3.5_Å_of_it_xyz": "O 0.00 0.00 0.00; Ga -1.72 -0.63 -0.11; Zn 1.44 -0.35 1.34; In 1.26 0.48 -1.56; O 0.47 -1.90 2.19; O -1.67 -2.44 0.46; O -2.38 -0.27 -1.82; Ga 0.11 -2.96 0.68; O 2.45 1.76 -0.37; O 1.07 -2.81 -0.86; O -0.02 -0.77 -3.15; O 1.76 1.03 2.63; O -3.28 0.02 0.63; O 3.09 -1.19 0.81"}, "cell's_gap_eV": {"r²SCAN": 1.6, "HSE06": 2.69, "DD-PBE0": 4.22, "HISS": 3.55, "HSE06, relaxed": 2.76}, "calculated_static_permittivity_in_the_correction": 8.0, "charges": [{"charge": "+1", "starting_structures": "33", "it_is": "N bonded to an O", "bonds": ["O–N at 1.553 Å"], "its_anions": [{"atom": "O", "its_metals_(and_how_many_O_each_has)": "Ga at 1.92 Å (4 O), In at 2.39 Å (5 O)", "Bader_charge_e": -0.92}, {"atom": "N", "its_metals_(and_how_many_O_each_has)": "Ga at 1.98 Å (3 O), Zn at 2.05 Å (3 O), In at 2.14 Å (4 O)", "Bader_charge_e": -0.89}], "from_the_chosen_site_Å": 1.5, "film's_change": {"furthest_move": "O by 0.85 Å", "move_over_0.5_Å": "1 O"}, "atoms_within_3.5_Å_xyz": "O 0.22 -0.71 -0.23; N -0.22 0.71 0.23; Ga -0.45 -1.63 1.32; Ga -2.19 0.53 0.29; Zn 1.03 0.91 1.84; In 0.92 1.95 -1.10; O -2.23 -1.23 0.96; In 0.87 -0.79 -2.53; O -0.03 -0.56 2.77; O -0.50 0.66 -2.82; O 2.36 0.54 -1.73; O 2.68 0.09 1.32; In 2.98 -1.05 -0.30; O -2.82 1.04 -1.38", "its_own_atoms'_wavenumbers_cm⁻¹": [715, 654, 552, 503, 282, 273], "formation_energy_eV": {"r²SCAN": 5.66, "HSE06": 5.81, "DD-PBE0": 6.49, "HISS": 6.38, "HSE06, relaxed": 5.83}, "of_which_the_images'_correction_in_r²SCAN_eV": 0.18, "to_add_for_a_free_energy_eV": {"against": "1 bar of N₂ and 0.2 bar of O₂", "100 °C": -0.05}}, {"charge": "0", "starting_structures": "7, of which 1 shared their charge with a band, or had no bond to hold it", "its_anions": [{"atom": "N", "its_metals_(and_how_many_O_each_has)": "Ga at 1.90 Å (3 O), Zn at 1.97 Å (3 O), In at 2.11 Å (4 O)", "Bader_charge_e": -1.12, "spin": 0.8}], "atoms_with_at_least_0.1_of_the_hole's_spin": [{"atom": "N", "its_metals_(and_how_many_O_each_has)": "Ga at 1.90 Å (3 O), Zn at 1.97 Å (3 O), In at 2.11 Å (4 O)", "Bader_charge_e": -1.12, "spin": 0.8, "is_the_defect's_own_atom": true}], "from_the_chosen_site_Å": 0.05, "film's_change": {"furthest_move": "O by 0.13 Å"}, "atoms_within_3.5_Å_xyz": "N 0.00 0.00 0.00; Ga -1.79 -0.61 -0.13; Zn 1.41 -0.32 1.34; In 1.26 0.58 -1.58; O 0.43 -1.88 2.22; O 0.99 -2.64 -0.86; Ga 0.06 -2.92 0.69; O -1.73 -2.42 0.45; O -2.45 -0.26 -1.85; O 2.45 1.86 -0.40; O -0.08 -0.70 -3.22; O 1.77 1.03 2.64; O 3.07 -1.14 0.83; O -3.34 0.06 0.60", "formation_energy_eV": {"r²SCAN": 4.32, "HSE06": 4.4, "DD-PBE0": 4.4, "HISS": 4.45, "HSE06, relaxed": 4.39}}, {"charge": "−1", "starting_structures": "23", "it_is": "a nitride ion", "its_anions": [{"atom": "N", "its_metals_(and_how_many_O_each_has)": "Ga at 1.85 Å (3 O), Zn at 1.95 Å (3 O), In at 2.06 Å (4 O), Ga at 2.26 Å (4 O)", "Bader_charge_e": -1.57}], "from_the_chosen_site_Å": 0.48, "film's_change": {"furthest_move": "Ga by 0.32 Å"}, "atoms_within_3.5_Å_xyz": "N 0.00 0.00 0.00; Ga -1.84 -0.14 -0.08; Zn 1.34 0.17 1.40; In 1.12 0.91 -1.48; Ga 0.03 -2.18 0.59; O 0.39 -1.41 2.33; O -1.85 -1.98 0.52; O 1.03 -2.61 -0.92; O -2.51 0.21 -1.82; O 2.99 -0.75 0.87; O -0.14 -0.37 -3.24; O 2.35 2.25 -0.34; O 2.64 -0.42 -2.16", "its_own_atoms'_wavenumbers_cm⁻¹": [770, 584, 299], "highest_filled_Kohn–Sham_level,_where_it's_over_the_valence_edge_and_lies_at_the_defect,_from_the_conduction_edge_eV": {"r²SCAN": -0.75, "HSE06": -1.67, "DD-PBE0": -3.12, "HISS": -2.43, "HSE06, relaxed": -1.72}, "formation_energy_eV": {"r²SCAN": 4.09, "HSE06": 3.88, "DD-PBE0": 3.35, "HISS": 3.81, "HSE06, relaxed": 3.84}, "of_which_the_images'_correction_in_r²SCAN_eV": 0.15, "to_add_for_a_free_energy_eV": {"against": "1 bar of N₂ and 0.2 bar of O₂", "100 °C": -0.05}}], "between_the_charges'_forms_in_r²SCAN_Å": {"+1 and 0": 1.4, "+1 and −1": 1.0, "0 and −1": 0.4}, "levels_from_the_conduction_edge_eV": {"(+1/−1)": {"r²SCAN": -0.79, "HSE06": -0.97, "DD-PBE0": -1.57, "HISS": -1.28, "HSE06, relaxed": -0.99}, "(+1/0)": {"r²SCAN": -1.35, "HSE06": -1.41, "DD-PBE0": -2.1, "HISS": -1.92, "HSE06, relaxed": -1.43}, "(0/−1)": {"r²SCAN": -0.23, "HSE06": -0.52, "DD-PBE0": -1.05, "HISS": -0.64, "HSE06, relaxed": -0.55}}, "those_levels_over_the_valence_edge_eV": {"(+1/−1)": {"r²SCAN": 0.81, "HSE06": 1.73, "DD-PBE0": 2.65, "HISS": 2.27, "HSE06, relaxed": 1.77}, "(+1/0)": {"r²SCAN": 0.25, "HSE06": 1.28, "DD-PBE0": 2.13, "HISS": 1.63, "HSE06, relaxed": 1.33}, "(0/−1)": {"r²SCAN": 1.37, "HSE06": 2.17, "DD-PBE0": 3.18, "HISS": 2.91, "HSE06, relaxed": 2.21}}, "correlation_energy_U,_the_second_electron's_level_less_the_first's_eV": {"r²SCAN": 1.12, "HSE06": 0.89, "DD-PBE0": 1.05, "HISS": 1.28, "HSE06, relaxed": 0.88}, "stablest_of_these_charges_at_the_conduction_edge,_before_any_hop": {"r²SCAN": "−1", "HSE06": "−1", "DD-PBE0": "−1", "HISS": "−1", "HSE06, relaxed": "−1"}, "those_methods_agree_on_it": true, "formation_energy_of_this_site's_bare_vacancy,_before_any_settling_elsewhere,_by_charge_eV": {"+2": {"r²SCAN": 4.4, "HSE06": 4.57, "DD-PBE0": 5.83, "HISS": 5.44, "HSE06, relaxed": 4.62}, "0": {"r²SCAN": 3.92, "HSE06": 3.77, "DD-PBE0": 3.93, "HISS": 4.18, "HSE06, relaxed": 3.77}}, "energy_of_filling_it_from_½N₂,_with_electrons_at_the_conduction_edge_eV": {"from charge 0 to −1": {"r²SCAN": 0.17, "HSE06": 0.11, "DD-PBE0": -0.58, "HISS": -0.37, "HSE06, relaxed": 0.08}, "from charge +2 to −1": {"r²SCAN": -0.32, "HSE06": -0.69, "DD-PBE0": -2.48, "HISS": -1.63, "HSE06, relaxed": -0.78}}, "note_on_the_runs": "A run of rough relaxations has up to four, with the time of all and the steps of the longest.", "run_times": ["rough r²SCAN relaxations of a search, in our DFT code, 26 runs (168 atoms): 88 to 1,328 s each on 4 vCPUs (AMD EPYC, Intel Xeon).", "relaxations with a learned potential, and not DFT, 2 runs (168 atoms): 6 to 7 s each on one shared H100.", "r²SCAN relaxation and single point, in our DFT code, 3 runs (168 atoms): 194 to 603 s each on 8 vCPUs (AMD EPYC, Intel Xeon).", "single points in HSE06, DD-PBE0, HISS, with the search for lower states, in our DFT code, 3 runs (168 atoms): 48 to 125 s each on one H100.", "HSE06 relaxation and single point, in our DFT code, 3 runs (168 atoms): 25 to 50 s each on one H100.", "r²SCAN force constants by finite differences, in our DFT code, 3 runs (168 atoms): 261 to 896 s each on 8 vCPUs (AMD EPYC, Intel Xeon).", "the molecule N₂ in each method, with its modes, in our DFT code (2 atoms): 230 s on 8 vCPUs (AMD EPYC).", "the molecule O₂ in each method, in our DFT code (2 atoms): 75 s on one H200.", "rough r²SCAN relaxations of a search, in our DFT code (168 atoms): 10 s on one H200.", "r²SCAN relaxation and single point, in our DFT code (168 atoms): 15 s on one H100.", "single points in HSE06, DD-PBE0, HISS, with the search for lower states, in our DFT code (168 atoms): 43 s on one H200.", "HSE06 relaxation and single point, in our DFT code (168 atoms): 26 s on one H200.", "single points in r²SCAN, HSE06, DD-PBE0, HISS, with the search for lower states, in our DFT code (168 atoms): 132 s on one H200.", "single points in HSE06, with the search for lower states, in our DFT code (168 atoms): 40 s on one H200."]}